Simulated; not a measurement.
{"formula": "Sc5CoPd2", "space_group": "Pbam", "property": "Bader charges", "method": {"name": "r²SCAN, with Bader's analysis of the density", "program": "our DFT code", "known_error": "In our tests on over 100 crystals, our DFT code's and VASP's mean charges of an element differed by 0.01 e in the median, and by about 0.3 e at most, in perchlorates, where our DFT code's match a calculation with all the electrons."}, "notes": ["Sites are numbered by element in the order of the structure's list, and are given only where an element's atoms differ by 0.05 e or more.", "A Bader charge is not an oxidation state: in a salt it's usually smaller, and in an alloy it also counts how the atoms share the space.", "Our own script averages the atoms' charges, and gives any maximum of the density on a bond between two like atoms of a non-metal or metalloid to those atoms.", "Electrons between the atoms, as in an electride, count as an atom's unless the density has a maximum there.", "The remaining notes are on the crystal's structure and ground state.", "r²SCAN puts the magnetic metals Cr, Fe and Co too low in energy beside many of their compounds, so one that has been made can seem unstable, most of all where that element is among its competing phases.", "r²SCAN can give a metal moments that are too large, or that the real one lacks, and can choose the wrong order."], "caution": "The crystal's structure or ground state is in some doubt; see the notes after the results.", "values": {"mean_charges_e": {"Sc": 1.37, "Co": -2.28, "Pd": -2.27}, "charges_of_unlike_sites_e": {"Sc1": 1.44, "Sc2": 1.27, "Sc3": 1.43}, "mean_basin_volumes_Å3": {"Sc": 12.5, "Co": 27.5, "Pd": 30.2}}, "structure": {"cell": {"a": 5.897, "b": 11.158, "c": 4.575}, "sites": [["Sc", "2a", 0, 0, 0], ["Sc", "4g", 0.1497, 0.283, 0], ["Sc", "4h", 0.1661, 0.6068, 0.5], ["Co", "2c", 0, 0.5, 0], ["Pd", "4h", 0.1398, 0.8722, 0.5]], "relaxed_in": "r²SCAN", "starting_structure": "a calculated one from the Alexandria database"}, "ground_state": {"method": "r²SCAN", "program": "our DFT code", "energy_above_hull_meV_per_atom": 51, "magnetic_order": "antiferromagnetic", "kind_of_order_is_decided_in_this_method": false}, "notes_on_the_results": {"notes": ["The remaining notes are on the crystal's structure and ground state.", "The magnetic order is undecided, since the lowest states are too close to rank with confidence."]}, "run_times": {"this_property": ["Our DFT code, r²SCAN single point with Bader charges (16 atoms, 288 k-points, spin-polarised): 69 s on 16 vCPUs (AMD EPYC)."]}}